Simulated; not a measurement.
{"formula": "Sr3Fe2O5", "space_group": "Immm", "property": "refractive index and optical absorption", "method": {"name": "r²SCAN+U by independent particles, moved to HSE06's gap, without excitons, local fields, phonons or spin–orbit coupling", "program": "dft", "known_error": "We have no test on magnets, and in our tests on 54 other crystals with direct gaps over 1.2 eV, it missed the refractive index measured below the gap by 3% on average."}, "notes": ["In a magnet one shift for all transitions is crude, and those within an ion's own shell, which colour many such crystals, are missing.", "The onsets share the error of HSE06's gap. In our tests on 44 magnetic insulators of 3d metals, HSE06 missed the measured gap, mostly an edge of absorption, by 0.7 eV on average, and was usually too wide.", "The remaining notes are on the crystal's structure and ground state.", "In our tests on oxides, the gap in r²SCAN with a U missed measured ones by 0.5 eV on average, and was about as often too wide as too narrow.", "r²SCAN+U can choose the wrong magnetic order, or give one to a crystal that really has none."], "caution": "Some of these results are doubtful; see the notes after them.", "values": {"refractive_index_at_long_wavelengths": 2.07, "electronic_permittivity": 4.3, "refractive_index_at_589_nm": 2.19, "refractive_index_at_589_nm_by_polarisation": {"along a": 2.37, "along b": 2.1, "along c": 2.09}, "birefringence_at_long_wavelengths": 0.152, "birefringence_at_589_nm": 0.283, "abbe_number": null, "onset_of_direct_absorption_at_1_per_μm_eV": 2.68, "onset_above_band_gap_eV": 0.46, "onset_of_direct_absorption_at_10_per_μm_eV": 3.74, "direct_absorption_at_589_nm_per_μm": 0, "efficiency_of_an_ideal_solar_cell_0.5_μm_thick_by_direct_absorption_percent": 8.7}, "structure": {"cell": {"a": 3.501, "b": 3.971, "c": 20.941}, "sites": [["Sr", "2a", 0, 0, 0], ["Sr", "4i", 0, 0, 0.1878], ["Fe", "4i", 0, 0, 0.4036], ["O", "2c", 0.5, 0.5, 0], ["O", "4i", 0, 0, 0.3073], ["O", "4j", 0.5, 0, 0.0956]], "relaxed_in": "r²SCAN+U (U = 2.5 eV on Fe)", "starting_structure": "a calculated one from the Materials Project"}, "ground_state": {"method": "r²SCAN+U", "program": "dft", "energy_above_hull_meV_per_atom": 15, "magnetic_order": "antiferromagnetic"}, "notes_on_the_results": {"notes": ["Every transition is moved up by 0.58 eV, which makes the least direct gap 2.38 eV, as in HSE06. The band gap in HSE06 is 2.22 eV, and without phonons nothing is absorbed between the two.", "The transition across r²SCAN+U's least direct gap is weak: its Kane energy 2|p|²/m is 0.04 eV, as a mean over polarisations (0.11 along a, 0.01 along b and 0.00 along c). The first transition at that point whose mean Kane energy is 1 eV or more lies 0.44 eV higher.", "Some polarisation reaches 1 per μm at 2.44 eV, but from 2.46 to 2.66 eV none does, and only at 3.67 eV do they all. By axis, it is first reached at 2.67 eV along a, 3.67 eV along b and 3.36 eV along c.", "Up to 9 eV, the mean ε₂, smoothed, has peaks of 1.2 at 2.9 eV, 5.1 at 5.3 eV and 3.5 at 7.9 eV.", "The mean index rises by 0.1478 from 656 to 486 nm, for an Abbe number of 8.1, which doesn't count, since the crystal absorbs at or near those wavelengths.", "Sunlight (AM1.5G) offers 10.2 mA/cm² above the band gap of 2.22 eV, of which a film 500 nm thick on a mirror, with no reflection at its front, absorbs 5.0. With only the radiative loss of a perfect absorber with that gap, a film's efficiency would be 8.7%.", "A weaker band lies below the main absorption, and the onset at 1 per μm may be either's.", "The remaining notes are on the crystal's structure and ground state.", "The lowest calculated mixture of competing phases rests on the fitted energy of Fe, with which that metal's compounds are usually off by 0.1 eV for each of its atoms, and seldom by over 0.3. Alloys and other metal-rich compounds of Fe are left out in r²SCAN+U, and one of them might lower the mixture."]}, "run_times": {"this_property": ["HSE06 single point with band energies (20 atoms, 32 k-points, bands at 4 k-points, spin-polarised): 8.0 min on 16 vCPUs (Intel Xeon).", "r²SCAN+U single point with independent-particle optics, 2 runs (20 atoms, 162 k-points, spin-polarised): 38 s (1 k-point for the optics, 80 empty bands) and 24 min (112 empty bands) on 16 vCPUs (AMD EPYC).", "Together these used 8.7 vCPU-hours."]}}